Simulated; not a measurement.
{"formula": "LiNi(SO4)F", "space_group": "P-1", "property": "lattice thermal conductivity", "of": {"temperature_K": 300}, "method": {"name": "the phonons' Boltzmann equation with three-phonon, four-phonon and isotope scattering but none by spins, and wave-like tunnelling between branches, on forces from r²SCAN+U", "program": "The DFT code, phono3py 4.13 and FourPhonon 1.3, with our own scripts for the force constants", "known_error": "In our test of r²SCAN near 300 K on 44 crystals that are bonded in three dimensions, it lay typically 13% above single crystals' measured values and 50% above polycrystals', and one in ten was off by a factor of 2. None of those was a metal or a magnet, or held hydrogen."}, "notes": ["The crystal is taken as perfectly ordered, and any mixing of its elements on one kind of site, as in a solid solution, would usually lower the conductivity, and greatly if their masses differ widely.", "The conductivity is a mean over directions, for the perfect lattice as it is at 0 K, whether or not that survives to this temperature.", "The force constants were fitted to the forces in 70 randomly displaced supercells, with Born charges found by perturbation theory with PBEsol+U, on the crystal as relaxed in that, with a U of 6.2 eV on Ni.", "The forces are those of the antiferromagnetic state that was calculated, at 0 K. Heat that the spins carry is left out, and so is their scattering of phonons. That scattering would lower the lattice's part, above all where the spins are disordered. In our test at 300 K, MnF₂, MnO and MnTe, and NiO and Fe₂O₃ with a U, came out at 0.7 to 1.4 times their measured conductivities, but Cr₂O₃ at 3.4 times.", "The strongest bonds set the cubic forces' share, which says little of a loosely held atom.", "The carriers' medians are weighted by the heat that each mode carries, and that of the free path needn't be the product of the other two. These medians follow whichever modes still carry the heat, so more scattering can raise them.", "Branches are counted from the lowest at each wavevector.", "The phonons' mesh has 441 wavevectors, and a listed mode's share of the heat is that of all its equivalent wavevectors together. The modes nearest Γ also stand for the longer waves that the mesh misses, so their shares, and those of the lowest frequencies, depend on the mesh. The four-phonon rates are sampled at random, so the lifetime and share of a mode that is scattered mostly that way can be far off.", "Tunnelling between branches is in the conductivity, and is left out of the shares of the heat and of the medians.", "An element's sites are numbered in the order in which the structure lists them.", "The heat capacity and the diffusivity too are the vibrations' alone.", "Wavevectors q are in the reciprocal axes of the conventional cell.", "The remaining notes are on the crystal's structure and ground state.", "In our tests on oxides of divalent Mn or Ni, the gap in r²SCAN with a U was mostly too narrow, by up to 1.8 eV.", "r²SCAN+U can choose the wrong magnetic order, or give one to a crystal that really has none."], "structure": {"cell": {"a": 5.122, "b": 5.377, "c": 7.135, "alpha": 106.87, "beta": 107.74, "gamma": 98.75}, "sites": [["Li", "2i", 0.2793, 0.6451, 0.2957], ["Ni", "1a", 0, 0, 0], ["Ni", "1b", 0, 0, 0.5], ["S", "2i", 0.3239, 0.6456, 0.7531], ["O", "2i", 0.0921, 0.6507, 0.8373], ["O", "2i", 0.2849, 0.7875, 0.6006], ["O", "2i", 0.3167, 0.3619, 0.6419], ["O", "2i", 0.3977, 0.2353, 0.0746], ["F", "2i", 0.1238, 0.917, 0.2583]], "relaxed_in": "r²SCAN+U (U = 2.4 eV on Ni)", "starting_structure": "a calculated one from the Open Quantum Materials Database"}, "values": {"conductivity_W_per_m_K": 3.2, "conductivity_by_axis_W_per_m_K": {"a": 3.0, "b": 3.5, "c": 3.0}, "isotopically_pure_conductivity_W_per_m_K": 3.2, "conductivity_in_100_nm_grains_W_per_m_K": 2.6, "conductivity_by_axis_within_one_100_nm_grain_W_per_m_K": {"a": 2.6, "b": 2.8, "c": 2.4}, "frequency_below_which_heat_is_carried_in_100_nm_grains_cm-1": {"50%": 74, "90%": 203}, "percent_of_heat_by_the_lowest_three_branches_in_100_nm_grains": 68, "lattice_thermal_diffusivity_mm2_per_s": 1.2, "isochoric_heat_capacity_MJ_per_m3_K": 2.63, "heat_carriers": {"median_free_path_nm": 15, "median_speed_km_per_s": 3.0, "median_lifetime_ps": 4.6, "percent_of_heat_capacity_that_carries_half_the_heat": 0.91}, "frequency_below_which_heat_is_carried_cm-1": {"50%": 64, "90%": 184}, "percent_of_heat_by_frequency_cm-1": {"0 to 50": 35, "50 to 100": 38, "100 to 150": 13, "150 to 200": 6, "200 to 250": 3, "250 to 300": 2, "over 300": 3}, "percent_of_heat_by_branch": {"1": 24, "2": 32, "3": 18, "4": 5, "5": 3, "6": 2, "7 to 48": 15}, "modes_that_carry_the_most_heat": [{"branch": 3, "at": "q = (0, 0, 1/7)", "equivalent_wavevectors": 2, "frequency_cm-1": 41, "speed_km_per_s": 5.4, "lifetime_ps": 21, "percent_of_heat": 3.8}, {"branch": 3, "at": "q = (0, 1/7, −1/7)", "equivalent_wavevectors": 2, "frequency_cm-1": 57, "speed_km_per_s": 5.5, "lifetime_ps": 10, "percent_of_heat": 2.4}, {"branch": 2, "at": "q = (0, 0, 1/7)", "equivalent_wavevectors": 2, "frequency_cm-1": 29, "speed_km_per_s": 3.9, "lifetime_ps": 23, "percent_of_heat": 2.2}, {"branch": 2, "at": "q = (1/9, 0, −1/7)", "equivalent_wavevectors": 2, "frequency_cm-1": 30, "speed_km_per_s": 3.5, "lifetime_ps": 25, "percent_of_heat": 2.1}, {"branch": 3, "at": "q = (0, 1/7, 0)", "equivalent_wavevectors": 2, "frequency_cm-1": 61, "speed_km_per_s": 6.2, "lifetime_ps": 6.7, "percent_of_heat": 2.0}, {"branch": 2, "at": "q = (0, 1/7, 0)", "equivalent_wavevectors": 2, "frequency_cm-1": 31, "speed_km_per_s": 3.4, "lifetime_ps": 21, "percent_of_heat": 2.0}, {"branch": 2, "at": "q = (0, 1/7, −1/7)", "equivalent_wavevectors": 2, "frequency_cm-1": 36, "speed_km_per_s": 3.7, "lifetime_ps": 16, "percent_of_heat": 1.8}, {"branch": 1, "at": "q = (1/9, 0, 0)", "equivalent_wavevectors": 2, "frequency_cm-1": 21, "speed_km_per_s": 2.9, "lifetime_ps": 29, "percent_of_heat": 1.6}], "heat_capacity_weighted_anharmonic_linewidth_percent_of_frequency": 3.6, "cubic_forces_at_classical_thermal_displacements_percent_of_harmonic": 14, "four_phonon_percent_of_heat_carrying_phonons_scattering": 25, "tunnelling_percent_of_conductivity": 14}, "ground_state": {"method": "r²SCAN+U", "program": "dft", "energy_above_hull_meV_per_atom": 1, "magnetic_order": "antiferromagnetic"}, "notes_on_the_results": {"notes": ["The conductivity would be 35% higher without four-phonon scattering, and unchanged in the relaxation-time approximation.", "Our own correction for the longest sound waves, which phono3py's mesh samples poorly, gives 13% of the conductivity.", "The grains' walls are taken to scatter every phonon. The conductivity in grains includes 0.44 W/(m K) of tunnelling, which was calculated again with the walls' scattering added to the modes' widths. The values by axis within one grain include tunnelling.", "Tunnelling isn't calculated again for the mean values without four-phonon scattering and with one isotope of each element, but is held at 0.44 W/(m K).", "By the fitted force constants, the lowest optical mode at Γ is 82 cm⁻¹, with 74% of its kinetic energy on O (33% on O3 and 29% on O2), 13% on S and 12% on F; and the lowest mode of the waves that double the cell, at q = (0, 0, 1/2), is 50 cm⁻¹, with 56% of its kinetic energy on O (32% on O4 and 12% on O1), 18% on Ni (18% on Ni1) and 15% on S. A mode can be low because its atoms are heavy, so these shares needn't show which atom is held most loosely.", "A separate calculation of its harmonic spectrum, by frozen waves, found no imaginary mode at its own wavevectors."]}, "run_times": {"this_property": ["Drawing of randomly displaced supercells: 4 s on 4 vCPUs (AMD EPYC).", "r²SCAN+U single point, 74 runs (spin-polarised): from 21 s (96 atoms, 4 k-points) to 92 s (160 atoms, 6 k-points) on 16 vCPUs (AMD EPYC), summing to 54 min.", "PBEsol+U single point, 2 runs (32 atoms, spin-polarised): 9 s (30 k-points) and 29 s (140 k-points) on 16 vCPUs (AMD EPYC).", "PBEsol+U relaxation (32 atoms, 30 k-points, spin-polarised, 6 steps): 26 s on 16 vCPUs (Intel Xeon).", "PBEsol+U single point with band energies, 3 runs (32 atoms, 140 k-points, spin-polarised): from 24 s (bands at 15 k-points) to 57 s (bands at 116 k-points) on 16 vCPUs (AMD EPYC), summing to 2.2 min.", "PBEsol+U DFPT permittivity and Born charges with their ground state (32 atoms, 30 k-points, further k-points of its own for the field's response, spin-polarised): 53 s on 16 vCPUs (AMD EPYC).", "phono3py and FourPhonon, phonon Boltzmann transport with three-phonon scattering and randomly sampled four-phonon processes, after a fit of force constants to given forces (16 atoms, 441 three-phonon q-points): 13 min on 16 vCPUs (AMD EPYC).", "Together these used 19 vCPU-hours."]}}